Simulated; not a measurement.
{"formula": "TbRhSi3", "space_group": "I4mm", "property": "Seebeck coefficient against doping and temperature", "of": {"carriers": "electrons"}, "method": {"name": "Boltzmann equation at a constant relaxation time, on HSE06's bands without spin–orbit coupling, as our own script fitted them to its levels and r²SCAN's", "program": "Our DFT code and BoltzTraP2 26.3.1", "known_error": "In our tests on five undoped semimetals at 300 K, it had the wrong sign in two, and missed the measured coefficients by 8 to 79 μV/K, while it gave another, Fe₂VAl, a false gap of about 1 eV. In later tests with our DFT code on ScAs and WSi₂, whose bands overlap by over 1 eV, it had the right signs, and missed their small coefficients by up to 7 μV/K. Our only test on a doped crystal whose bands overlap by over 0.1 eV in r²SCAN was Cu₃SbSe₄, which is really a semiconductor, and there it missed measured coefficients by up to 370 μV/K. Those tests were with spin–orbit coupling."}, "notes": ["Each mass is that of one parabolic band with as many electrons and the same conductivity or Seebeck coefficient. Those are of the electrons alone, and count the undoped crystal's own among them.", "The values without an axis are for grains of all orientations side by side.", "While one sign of carrier conducts, the coefficient depends on how the relaxation time changes with energy, and not on its length. The second set of values has scattering in proportion to the density of states, which in doped crystals missed measurements by more, nearly always falling short, and sometimes had the wrong sign. Among undoped semimetals it had the measured sign in CoSi, NbP, NbAs, TaAs and ScAs, but on r²SCAN's bands not in Fe₂VAl.", "Doping only moves the Fermi level in the static crystal's bands, which is crude at 10²¹ per cm³. Phonon drag and polarons are left out, and whether the crystal can be so doped or so heated isn't calculated.", "The remaining notes are on the crystal's structure and ground state.", "Tb is calculated as trivalent, with its 4f electrons held in the core, so their moment and levels are left out. Its PAW file is pslibrary's, regenerated with an added f projector that was set by agreement with VASP."], "caution": "Some of these results are doubtful; see the notes after them.", "values": {"net_doping_per_cm3": [1e+18, 1e+19, 1e+20, 1e+21], "seebeck_coefficient_microvolt_per_K": {"300 K": [2, 2, 2, 3], "600 K": [3, 3, 3, 4], "900 K": [4, 4, 4, 5]}, "seebeck_coefficient_with_scattering_by_density_of_states_microvolt_per_K": {"300 K": [5, 5, 5, 6], "600 K": [8, 8, 9, 10], "900 K": [9, 9, 10, 10]}, "seebeck_coefficient_by_axis_microvolt_per_K": {"a": {"300 K": [1, 1, 1, 2], "600 K": [1, 1, 1, 2], "900 K": [0, 0, 0, 1]}, "c": {"300 K": [5, 5, 5, 5], "600 K": [9, 9, 9, 10], "900 K": [13, 13, 13, 14]}}, "conductivity_over_relaxation_time_1e18_per_ohm_m_s": {"300 K": [450, 450, 450, 440], "600 K": [450, 450, 450, 440], "900 K": [450, 450, 450, 440]}, "conductivity_over_relaxation_time_by_axis_1e18_per_ohm_m_s": {"a": {"300 K": [490, 490, 490, 480], "600 K": [490, 490, 490, 480], "900 K": [480, 480, 480, 480]}, "c": {"300 K": [370, 370, 370, 360], "600 K": [370, 370, 370, 360], "900 K": [370, 370, 370, 360]}}, "undoped_seebeck_coefficient_microvolt_per_K": {"300 K": 2, "600 K": 3, "900 K": 4}, "undoped_seebeck_coefficient_with_scattering_by_density_of_states_microvolt_per_K": {"300 K": 5, "600 K": 8, "900 K": 9}, "undoped_seebeck_coefficient_by_axis_microvolt_per_K": {"a": {"300 K": 1, "600 K": 1, "900 K": 0}, "c": {"300 K": 5, "600 K": 9, "900 K": 13}}, "undoped_conductivity_over_relaxation_time_1e18_per_ohm_m_s": {"300 K": 450, "600 K": 450, "900 K": 450}, "undoped_conductivity_over_relaxation_time_by_axis_1e18_per_ohm_m_s": {"a": {"300 K": 490, "600 K": 490, "900 K": 480}, "c": {"300 K": 370, "600 K": 370, "900 K": 370}}, "undoped_carriers_of_each_sign_per_cm3": {"300 K": 3.7e+21, "600 K": 3.7e+21, "900 K": 3.8e+21}, "fermi_level_above_the_conduction_band_bottom_eV": {"300 K": [1.28, 1.28, 1.28, 1.34], "600 K": [1.27, 1.27, 1.28, 1.34], "900 K": [1.27, 1.27, 1.28, 1.34]}, "conductivity_mass_in_electron_masses": {"300 K": [0.44, 0.44, 0.44, 0.47], "600 K": [0.44, 0.44, 0.45, 0.47], "900 K": [0.45, 0.45, 0.45, 0.48]}, "seebeck_mass_in_electron_masses": {"300 K": [0.65, 0.65, 0.66, 0.68], "600 K": [0.66, 0.66, 0.66, 0.69], "900 K": [0.67, 0.67, 0.67, 0.7]}, "overlap_of_these_bands_eV": 2.37}, "structure": {"cell": {"a": 4.156, "c": 9.76}, "sites": [["Tb", "2a", 0, 0, 0], ["Rh", "2a", 0, 0, 0.3452], ["Si", "2a", 0, 0, 0.5829], ["Si", "4b", 0, 0.5, 0.2337]], "relaxed_in": "r²SCAN", "starting_structure": "a calculated one from the Materials Project"}, "ground_state": {"method": "r²SCAN", "program": "our DFT code", "energy_above_hull_meV_per_atom": 6, "magnetic_order_without_4f_moments": "none"}, "notes_on_the_results": {"notes": ["The bands are r²SCAN's, corrected by a fit to HSE06's own levels at 60 k-points. Near the edges the fit misses a point that is left out of it by about 6 meV, on average.", "The bands have an overlap of 2.37 eV, against an overlap of 2.05 eV in r²SCAN. A narrow gap or an overlap can change much with the method, and these results with it. The 4f electrons of Tb are held in the core. That leaves out their moments, which would scatter the carriers, and their levels, which may lie in the gap and trap them.", "Within 0.3 eV of their bottom, the conduction bands have minima at a point near k = (0.28, 0.01, 0) (4 valleys). Here k is in the reciprocal axes of the conventional cell. Valleys with a barrier of under 15 meV between them count as one.", "These bands leave out spin–orbit coupling, which our DFT code can't give with the PAW files that we made to hold 4f in the core. It would change the coefficient wherever it splits or moves a band's edge. In VASP's r²SCAN, the bands have an overlap of 2.03 eV with it, and an overlap of 2.03 eV without.", "BoltzTraP2 interpolated the bands from 820 k-points that symmetry leaves distinct, and misses further points in and around the overlap by about 8 meV.", "If the real crystal has a gap, even HSE06 may leave it too narrow or closed, since the structure was relaxed without one, which can move the bonds that set it.", "The undoped crystal's own electrons and holes change the coefficient by 10 μV/K or more up to 10²¹ per cm³ at 300 K, up to 10²¹ at 600 K and up to 10²¹ at 900 K, and the second set's often at heavier doping and lower temperature too. Those values, of which some even have their sign reversed, hang on the overlap, and on giving electrons and holes the same relaxation time.", "The undoped values hang on the overlap, and the coefficient above all on the assumption that electrons and holes have the same relaxation time.", "No doping that was calculated gives the coefficient the carriers' own sign, so they have no power factor."]}, "run_times": {"this_property": ["Our DFT code, r²SCAN single point with band energies, 7 runs (5 atoms, 600 k-points): from 8 s (bands at 12 k-points) to 19 s (bands at 265 k-points) on 4 vCPUs (AMD EPYC), summing to 97 s.", "Gaussian-process model of a hybrid's correction to the bands, 3 runs: 1 to 2 s each on 4 vCPUs (AMD EPYC), summing to 5 s.", "Our DFT code, HSE06 single point with band energies, 2 runs (5 atoms, 75 k-points, light settings): 68 s (bands at 20 k-points) and 90 s (bands at 28 k-points) on 16 vCPUs (AMD EPYC).", "BoltzTraP2, band interpolation and Boltzmann transport (5 atoms, 8 bands, 820 irreducible k-points): 43 s on 4 vCPUs (AMD EPYC).", "BoltzTraP2, band interpolation and search for valleys (5 atoms, 8 bands, 820 irreducible k-points): 36 s on 4 vCPUs (AMD EPYC).", "Together these used 54 vCPU-minutes."]}}